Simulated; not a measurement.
{"formula": "Ag3CuS2", "space_group": "I4_1/a", "property": "effective masses", "method": {"name": "r²SCAN without spin–orbit coupling or phonons, as the bare bands' conductivity masses, averaged over each edge's carriers at 300 K", "program": "The DFT code and BoltzTraP2 26.3.1", "known_error": "In our tests against HSE06 with spin–orbit coupling, r²SCAN's mean masses were 8% off for the electrons of 12 semiconductors and 13% off for the holes of nine, which were mostly too light."}, "notes": ["A carrier's mass is the harmonic mean over directions.", "The distance to the next band is the least at one k-point, among the states within 0.1 eV of the edge.", "The remaining notes are on the crystal's structure and ground state.", "r²SCAN puts Cu's and Ag's filled d levels too high, so such a compound's gap is typically 0.6 to 1.1 eV too narrow, and can close."], "caution": "The crystal's structure or ground state is in some doubt; see the notes after the results.", "structure": {"origin_choice": 2, "cell": {"a": 9.183, "c": 10.935}, "sites": [["Ag", "8c", 0, 0, 0], ["Ag", "16f", 0.1421, 0.0044, 0.5757], ["Cu", "8e", 0, 0.25, 0.4723], ["S", "16f", 0.0145, 0.4847, 0.7776]], "relaxed_in": "r²SCAN", "starting_structure": "a calculated one from the Materials Project"}, "values": {"electron_mass_mₑ": 0.5, "electron_masses_by_direction_mₑ": {"in the ab plane": 0.48, "along c": 0.55}, "electron_density_of_states_mass_mₑ": 0.55, "effective_density_of_conduction_states_at_300_K_per_cm3": 1e+19, "conduction_bottom_at": "Γ", "distance_to_the_next_conduction_band_eV": 0.0, "hole_mass_mₑ": 1.3, "hole_masses_by_direction_mₑ": {"in the ab plane": 1.2, "along c": 1.5}, "hole_density_of_states_mass_mₑ": 5.9, "effective_density_of_valence_states_at_300_K_per_cm3": 3.6e+20, "valence_top_at": "Γ", "distance_to_the_next_valence_band_eV": 0.0}, "ground_state": {"method": "r²SCAN", "program": "dft", "energy_above_hull_meV_per_atom": 13, "magnetic_order": "none"}, "notes_on_the_results": {"notes": ["The remaining notes are on the crystal's structure and ground state.", "The crystal's relaxation moved far from the starting structure."]}, "run_times": {"this_property": ["r²SCAN single point with band energies, 6 runs (24 atoms, 3×3×3 k-mesh): from 9 s (bands at 21 k-points) to 50 s (bands at 320 k-points) on 16 vCPUs (AMD EPYC), summing to 3.5 min.", "BoltzTraP2, band interpolation and Boltzmann transport (24 atoms, 8 bands, 678 irreducible k-points): 18 s on 4 vCPUs (AMD EPYC).", "Together these used 57 vCPU-minutes."]}}